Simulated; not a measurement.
{"formula": "Ca3YS4", "space_group": "Pmmm", "property": "plasma frequency and Fermi velocity", "method": {"name": "r²SCAN", "program": "The DFT code and BoltzTraP2 26.3.1", "known_error": "In our tests on 28 metals, its plasma frequencies missed the measured ones by 13% in the median and were mostly too high, most of all in the magnets Fe and FeSn, at 1.7 and 2.6 times the measured."}, "notes": ["BoltzTraP2 interpolated the bands from 210 irreducible k-points. The sums over the Fermi surface are at 300 K, without spin–orbit coupling. The plasma frequency is Drude's, unscreened. All electrons are taken to have one mean free path λ, which isn't calculated. Correlations that make electrons heavier are left out."], "values": {"plasma_frequency_eV": 3.33, "rms_fermi_velocity_1e5_m_per_s": 6.28, "resistivity_times_mean_free_path_1e-16_ohm_m2": 28.6, "lowest_plasma_frequency_eV": 2.95, "highest_plasma_frequency_eV": 3.58, "resistivity_times_mean_free_path_along_best_axis_1e-16_ohm_m2": 25.5, "resistivity_times_mean_free_path_along_worst_axis_1e-16_ohm_m2": 34.3}, "structure": {"cell": {"a": 3.971, "b": 5.628, "c": 8.003}, "sites": [["Ca", "1a", 0, 0, 0], ["Ca", "2t", 0.5, 0.5, 0.2487], ["Y", "1c", 0, 0, 0.5], ["S", "1e", 0, 0.5, 0], ["S", "1g", 0, 0.5, 0.5], ["S", "2s", 0.5, 0, 0.2559]], "relaxed_in": "r²SCAN", "starting_structure": "a calculated one, made by putting other elements into a structure from the Materials Project or the Crystallography Open Database and relaxing it with the learned potential PET-OMat"}, "ground_state": {"method": "r²SCAN", "program": "dft", "energy_above_hull_meV_per_atom": 17, "magnetic_order": "none"}, "notes_on_the_results": {"notes": ["The plasma frequency is 3.58 eV along a, 3.44 along b and 2.95 along c, with a root mean square of 3.33. On their own k-mesh, these sums have 0.24 states per eV and atom at the Fermi level.", "The resistivity times λ is 25.5 × 10⁻¹⁶ Ω m² along a, 27.5 along b and 34.3 along c, with a harmonic mean of 28.6."]}, "run_times": {"this_property": ["r²SCAN single point with band energies (8 atoms, 240 k-points, bands at 84 k-points): 15 s on 4 vCPUs (AMD EPYC).", "r²SCAN single point with band energies, 2 runs (8 atoms, 240 k-points): 7 s (bands at 210 k-points) and 9 s (bands at 320 k-points) on 16 vCPUs.", "BoltzTraP2, band interpolation and Boltzmann transport, 2 runs (8 atoms): 3 s (2 bands, 84 irreducible k-points) and 5 s (3 bands, 210 irreducible k-points) on 4 vCPUs (Intel Xeon).", "Together these used 5.8 vCPU-minutes."]}}